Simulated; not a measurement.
{"formula": "Ba2InTaO6", "space_group": "Fm-3m", "property": "point defect", "of": {"defect": "interstitial H"}, "method": {"name": "HSE06 supercell at one k-point, with the atoms held where r²SCAN left them after a search in PBEsol, and corrected for its size", "program": "VASP 6.6.1, with our DFT code for the band gap and the permittivities, and pydefect 0.10.1 for the correction", "known_error": "Hydrogen's levels were 0.09 eV from measured ones on average in eight semiconductors, though in wide gaps it came out deep where a shallow state is also seen."}, "notes": ["The study in r²SCAN has these doubts. A charge more negative than −1 would be unusual for this defect, and isn't counted. Its last electrons may be trapped on the host's atoms beside it. Whether a charge more negative than −1 is stable isn't known, since that turns on an energy that this method can't give. The hybrid ran only on its structures, so a level beside a charge of −3 isn't settled here either.", "Only its likeliest places were calculated, so a lower one may have been missed. Only the nearest neighbours are listed, so longer bonds may be left out.", "In such a compound of Ta, HSE06's gap may be too wide as well as too narrow, and the levels' depths err with it.", "The remaining notes are on the crystal's structure and ground state.", "In a wide-gap oxide of Ti, V, Nb, Ta, Mo or W, the gap in r²SCAN is typically 0 to 15% below the measured edge of absorption, by our tests."], "caution": "Some of these results are doubtful; see the notes after them.", "values": {"host_band_gap_eV": 5.88, "stable_charges": [1, -1], "further_charges_may_be_stable": true, "transition_levels": [{"charges": "+1/-1", "above_valence_band_eV": 4.13, "below_conduction_band_eV": 1.75}]}, "structure": {"cell": {"a": 8.305}, "sites": [["Ba", "8c", 0.25, 0.25, 0.25], ["In", "4a", 0, 0, 0], ["Ta", "4b", 0.5, 0.5, 0.5], ["O", "24e", 0.2604, 0, 0]], "relaxed_in": "r²SCAN", "starting_structure": "a calculated one from the Materials Project"}, "ground_state": {"method": "r²SCAN", "program": "our DFT code", "energy_above_hull_meV_per_atom": 0, "magnetic_order": "none"}, "notes_on_the_results": {"notes": ["Charges from +1 to −3 were calculated, in a supercell of 60 atoms whose images lie 10.2 Å apart. There, at one mean-value k-point, away from Γ, VASP relaxed 15 defect structures with PBEsol, and then, with r²SCAN, the best at each charge that the defect held. A relaxation stops, often at its first step in the second functional, once it is predicted to gain under 4 meV more in the first or 8 meV in the second, and that gain is counted. One that runs out of steps may have up to 50 meV left. The size correction (after Kumagai and Oba) uses a static permittivity of 26.", "VASP then ran HSE06 on six of the defect's structures and on the perfect cell, with the atoms held. Those are the states that were stable in r²SCAN or might become so, and the hybrid hasn't tested any other charge. The valence-band top is the perfect cell's highest level, moved by r²SCAN's step from its k-point to the true top, and the gap of 5.9 eV is HSE06's by our DFT code. These values leave out spin–orbit coupling, which narrows the ground state's gap by 0.05 eV.", "As the Fermi level rises through the gap, the defect's charge seems to go from +1 to −1, then −3. (+1/−1) lies 4.13 eV above the valence-band top and 1.75 eV below the conduction-band bottom. It takes more than one electron at once (negative U), and there the charge 0 lies 0.99 eV higher. (−1/−3) isn't settled, and came out 5.25 eV above the valence-band top and 0.63 eV below the conduction-band bottom. It takes more than one electron at once (negative U), and there the charge −2 lies 0.38 eV higher.", "Counting from the valence-band top, the study from r²SCAN's energies, in the same gap, has (+1/−1) at 4.08 eV; (−1/−3) at 5.31 eV. Not all of that study's levels are settled.", "At a charge of +1, it has 1 O at 0.96 Å. At a charge of −1, it has 1 Ta at 1.80 Å, 2 O at 2.08 Å and 2 Ba at 2.41 Å. At a charge of −3, it has 1 Ta at 1.84 Å, 2 O at 2.11 to 2.18 Å and 2 Ba at 2.44 Å, and one O atom has moved 1.1 Å away from it."]}, "run_times": {"this_property": ["Our DFT code, HSE06 single point with band energies (10 atoms, 4×4×4 k-mesh, bands at 1 k-point): 33 s on 16 vCPUs (Intel Xeon).", "Our DFT code, r²SCAN single point with band energies (10 atoms, 5×5×5 k-mesh, bands at 4 k-points): 6 s on 4 vCPUs (Intel Xeon).", "Our DFT code, r²SCAN DFPT Γ-point phonons, permittivity and Born charges with their ground state (10 atoms, 4×4×4 k-mesh, further k-points of its own for the field's response): 30 s on 4 vCPUs (AMD EPYC).", "pydefect, finite-size charge corrections, 25 runs: 2 to 4 s each on 4 vCPUs, summing to 60 s.", "Its runs, timed or not, include those on the perfect crystal, and the semilocal search for the defect's structures."]}}